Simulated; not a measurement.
{"formula": "HfZr3N", "space_group": "Pm-3m", "property": "plasma frequency and Fermi velocity", "method": {"name": "r²SCAN", "program": "The DFT code and BoltzTraP2 26.3.1", "known_error": "In our tests on 28 metals, its plasma frequencies missed the measured ones by 13% in the median and were mostly too high, most of all in the magnets Fe and FeSn, at 1.7 and 2.6 times the measured."}, "notes": ["BoltzTraP2 interpolated the bands from 91 irreducible k-points. The sums over the Fermi surface are at 300 K, without spin–orbit coupling. The plasma frequency is Drude's, unscreened. All electrons are taken to have one mean free path λ, which isn't calculated. Correlations that make electrons heavier are left out."], "caution": "The crystal's structure or ground state is in some doubt; see the notes after the results.", "values": {"plasma_frequency_eV": 4.36, "rms_fermi_velocity_1e5_m_per_s": 3.96, "resistivity_times_mean_free_path_1e-16_ohm_m2": 10.7}, "structure": {"cell": {"a": 4.549}, "sites": [["Hf", "1a", 0, 0, 0], ["Zr", "3c", 0, 0.5, 0.5], ["N", "1b", 0.5, 0.5, 0.5]], "relaxed_in": "r²SCAN", "starting_structure": "a calculated one from the Alexandria database"}, "ground_state": {"method": "r²SCAN", "program": "dft", "energy_above_hull_meV_per_atom": 62, "magnetic_order": "none"}, "notes_on_the_results": {"notes": ["On their own k-mesh, these sums have 0.87 states per eV and atom at the Fermi level.", "The remaining notes are on the crystal's structure and ground state.", "Another structure of this formula, one from Alexandria in space group Pmn2_1, lies 45 meV per atom below the crystal."]}, "run_times": {"this_property": ["r²SCAN single point with band energies, 3 runs (5 atoms, 500 k-points): from 8 s (bands at 40 k-points) to 16 s (bands at 320 k-points) on 4 vCPUs (AMD EPYC), summing to 33 s.", "BoltzTraP2, band interpolation and Boltzmann transport, 2 runs (5 atoms, 4 bands): 3 s (40 irreducible k-points) and 4 s (91 irreducible k-points) on 4 vCPUs (AMD EPYC).", "Together these used 2.7 vCPU-minutes."]}}